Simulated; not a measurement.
{"material": "amorphous Y₀.₈Mg₀.₂O₁.₄ on 4H-SiC", "family": "amorphous insulators on GaN and silicon carbide", "design": {"channel": "4H-SiC", "host": "Y", "guest": "Mg", "share": 0.2, "nitrogen": 0}, "what": "one periodic stack of amorphous Y₀.₈Mg₀.₂O₁.₄ and 4H-SiC(0001), with two interfaces", "formula": "Mg8Y32C120H24O68Si120", "method": "Quenched from the melt with the learned potential PET-MAD, and partly relaxed in r²SCAN with the channel's inner planes held. The barriers use this stack's line-up, HSE06 edges for the channel, and dielectric-dependent PBE0 edges for the vibrating glass. The channel is two mirrored halves, whose backs are capped with hydrogen and face each other across a gap.", "check_against_measurements": {"summary": "Barriers for holes were compared with 18 photoemission values from three groups, mostly of simple oxides on GaN. A change of insulator within one group's values was 0.63 eV off, against 1.03 eV for predicting no change, but among the metal oxides alone it was hardly better than predicting no change. Barriers for electrons failed the same check (1.6 eV off, no better than no change), and oxynitrides, the interface's own dipole and the other properties are unchecked.", "properties": {"barrier for holes": {"bar": "missed, with an error in a change of 0.63 eV, where 0.5 was allowed and predicting no change gives 1.03", "least_change_taken_as_resolved": "0.65 eV"}}, "failed": {"barrier for electrons": "an error in a change of 1.63 eV, against a bar of 0.50 and 1.60 for predicting no change"}}, "caveats": ["The hybrid's gaps of these glasses can miss those of real films by about 2 eV either way. Silica's is 9.9 eV against a measured 8.9 (Afanas'ev and Stesmans, 2000), and MgO's barriers on GaN are 2.3 eV for holes and 0.1 for electrons, against a measured 1.2 and 2.8 (Supardan and colleagues, 2019)."], "caution": "Some of these results are doubtful; see the notes after them.", "quench_ps": 13.8, "barriers_ev": {"electrons": -0.438, "holes": 3.112}, "r2scan_gap_at_one_k_point_ev": 1.624, "largest_force_left_ev_angstrom": 0.221, "structure_from_learned_potential": {"lattice_angstrom": [[9.228, 5.328, 0.0], [-9.228, 5.328, 0.0], [0.0, 0.0, 47.229]], "sites_fractional": [["Si", 0.0008, 0.5058, 0.5801], ["Si", 0.1649, 0.833, 0.5803], ["Si", 0.9998, 0.0008, 0.5814], ["Si", 0.1643, 0.3352, 0.5822], ["Si", 0.3342, 0.6707, 0.5824], ["Si", 0.3338, 0.1677, 0.5823], ["Si", 0.5026, 0.5058, 0.5815], ["Si", 0.6684, 0.837, 0.5784], ["Si", 0.5057, 0.0033, 0.5799], ["Si", 0.6698, 0.3368, 0.581], ["Si", 0.8361, 0.6717, 0.5783], ["Si", 0.8329, 0.1705, 0.5802], ["C", 0.1686, 0.669, 0.5671], ["C", 0.3349, 0.0022, 0.5682], ["C", 0.1682, 0.1696, 0.5685], ["C", 0.3328, 0.5019, 0.5688], ["C", 0.4996, 0.8343, 0.5667], ["C", 0.4996, 0.3354, 0.5684], ["C", 0.6671, 0.6688, 0.5661], ["C", 0.8359, 0.0046, 0.5668], ["C", 0.668, 0.1703, 0.5664], ["C", 0.8344, 0.5029, 0.5665], ["C", 0.0026, 0.8378, 0.5662], ["C", 0.0008, 0.3374, 0.5675], ["Si", 0.1672, 0.6669, 0.5272], ["Si", 0.3335, 0.0007, 0.5275], ["Si", 0.1672, 0.1674, 0.5278], ["Si", 0.333, 0.5002, 0.5279], ["Si", 0.4993, 0.8331, 0.527], ["Si", 0.4994, 0.3334, 0.5278], ["Si", 0.6663, 0.6665, 0.5266], ["Si", 0.8341, 0.001, 0.527], ["Si", 0.6669, 0.1673, 0.5269], ["Si", 0.8334, 0.5001, 0.5268], ["Si", 0.0007, 0.8345, 0.5268], ["Si", 0.0003, 0.334, 0.5273], ["C", 0.1667, 0.5, 0.5137], ["C", 0.3333, 0.8333, 0.5137], ["C", 0.1667, 1.0, 0.5137], ["C", 0.3333, 0.3333, 0.5137], ["C", 0.5, 0.6667, 0.5137], ["C", 0.5, 0.1667, 0.5137], ["C", 0.6667, 0.5, 0.5137], ["C", 0.8333, 0.8333, 0.5137], ["C", 0.6667, 1.0, 0.5137], ["C", 0.8333, 0.3333, 0.5137], ["C", 0.0, 0.6667, 0.5137], ["C", 0.0, 0.1667, 0.5137], ["Si", 0.1667, 0.5, 0.4736], ["Si", 0.3333, 0.8333, 0.4736], ["Si", 0.1667, 1.0, 0.4736], ["Si", 0.3333, 0.3333, 0.4736], ["Si", 0.5, 0.6667, 0.4736], ["Si", 0.5, 0.1667, 0.4736], ["Si", 0.6667, 0.5, 0.4736], ["Si", 0.8333, 0.8333, 0.4736], ["Si", 0.6667, 1.0, 0.4736], ["Si", 0.8333, 0.3333, 0.4736], ["Si", 0.0, 0.6667, 0.4736], ["Si", 0.0, 0.1667, 0.4736], ["C", 0.1667, 0.6667, 0.4603], ["C", 0.3333, 0.0, 0.4603], ["C", 0.1667, 0.1667, 0.4603], ["C", 0.3333, 0.5, 0.4603], ["C", 0.5, 0.8333, 0.4603], ["C", 0.5, 0.3333, 0.4603], ["C", 0.6667, 0.6667, 0.4603], ["C", 0.8333, 0.0, 0.4603], ["C", 0.6667, 0.1667, 0.4603], ["C", 0.8333, 0.5, 0.4603], ["C", 0.0, 0.8333, 0.4603], ["C", 0.0, 0.3333, 0.4603], ["Si", 0.1667, 0.6667, 0.4203], ["Si", 0.3333, 0.0, 0.4203], ["Si", 0.1667, 0.1667, 0.4203], ["Si", 0.3333, 0.5, 0.4203], ["Si", 0.5, 0.8333, 0.4203], ["Si", 0.5, 0.3333, 0.4203], ["Si", 0.6667, 0.6667, 0.4203], ["Si", 0.8333, 0.0, 0.4203], ["Si", 0.6667, 0.1667, 0.4203], ["Si", 0.8333, 0.5, 0.4203], ["Si", 0.0, 0.8333, 0.4203], ["Si", 0.0, 0.3333, 0.4203], ["C", 1.0, 0.5, 0.4071], ["C", 0.1667, 0.8333, 0.4071], ["C", 0.0, 0.0, 0.4071], ["C", 0.1667, 0.3333, 0.4071], ["C", 0.3333, 0.6667, 0.4071], ["C", 0.3333, 0.1667, 0.4071], ["C", 0.5, 0.5, 0.4071], ["C", 0.6667, 0.8333, 0.4071], ["C", 0.5, 1.0, 0.4071], ["C", 0.6667, 0.3333, 0.4071], ["C", 0.8333, 0.6667, 0.4071], ["C", 0.8333, 0.1667, 0.4071], ["Si", 1.0, 0.5, 0.367], ["Si", 0.1667, 0.8333, 0.367], ["Si", 0.0, 0.0, 0.367], ["Si", 0.1667, 0.3333, 0.367], ["Si", 0.3333, 0.6667, 0.367], ["Si", 0.3333, 0.1667, 0.367], ["Si", 0.5, 0.5, 0.367], ["Si", 0.6667, 0.8333, 0.367], ["Si", 0.5, 1.0, 0.367], ["Si", 0.6667, 0.3333, 0.367], ["Si", 0.8333, 0.6667, 0.367], ["Si", 0.8333, 0.1667, 0.367], ["C", 0.1667, 0.6667, 0.3536], ["C", 0.3333, 0.0, 0.3536], ["C", 0.1667, 0.1667, 0.3536], ["C", 0.3333, 0.5, 0.3536], ["C", 0.5, 0.8333, 0.3536], ["C", 0.5, 0.3333, 0.3536], ["C", 0.6667, 0.6667, 0.3536], ["C", 0.8333, 0.0, 0.3536], ["C", 0.6667, 0.1667, 0.3536], ["C", 0.8333, 0.5, 0.3536], ["C", 0.0, 0.8333, 0.3536], ["C", 0.0, 0.3333, 0.3536], ["H", 0.1667, 0.6667, 0.331], ["H", 0.3333, 0.0, 0.331], ["H", 0.1667, 0.1667, 0.331], ["H", 0.3333, 0.5, 0.331], ["H", 0.5, 0.8333, 0.331], ["H", 0.5, 0.3333, 0.331], ["H", 0.6667, 0.6667, 0.331], ["H", 0.8333, 0.0, 0.331], ["H", 0.6667, 0.1667, 0.331], ["H", 0.8333, 0.5, 0.331], ["H", 0.0, 0.8333, 0.331], ["H", 0.0, 0.3333, 0.331], ["Si", 0.0023, 0.5022, 0.0005], ["Si", 0.1689, 0.8375, 0.0018], ["Si", 0.001, 0.0017, 0.9978], ["Si", 0.1727, 0.3377, 0.9976], ["Si", 0.3332, 0.6698, 0.9997], ["Si", 0.3359, 0.1719, 0.0011], ["Si", 0.5037, 0.5049, 0.001], ["Si", 0.6679, 0.8368, 0.9989], ["Si", 0.5044, 0.0033, 0.0013], ["Si", 0.666, 0.3345, 0.0002], ["Si", 0.8365, 0.6683, 0.9995], ["Si", 0.8331, 0.1718, 0.9998], ["C", 0.1677, 0.6693, 0.0137], ["C", 0.3367, 0.0045, 0.014], ["C", 0.1667, 0.169, 0.0122], ["C", 0.3348, 0.5033, 0.0129], ["C", 0.5015, 0.8343, 0.0133], ["C", 0.5013, 0.3372, 0.014], ["C", 0.6711, 0.6717, 0.0129], ["C", 0.8346, 0.0031, 0.0121], ["C", 0.6681, 0.1698, 0.0142], ["C", 0.8347, 0.5018, 0.0132], ["C", 0.0004, 0.8361, 0.0131], ["C", 0.0044, 0.3357, 0.0126], ["Si", 0.1668, 0.6668, 0.0535], ["Si", 0.334, 0.001, 0.0537], ["Si", 0.166, 0.1671, 0.0527], ["Si", 0.333, 0.5002, 0.053], ["Si", 0.5005, 0.8332, 0.0532], ["Si", 0.5002, 0.3339, 0.0536], ["Si", 0.6677, 0.6679, 0.0531], ["Si", 0.8336, 0.0004, 0.0526], ["Si", 0.6671, 0.1673, 0.0536], ["Si", 0.8336, 0.5004, 0.0532], ["Si", 0.9996, 0.8339, 0.0531], ["Si", 0.0012, 0.3335, 0.0529], ["C", 0.1667, 0.5, 0.0665], ["C", 0.3333, 0.8333, 0.0665], ["C", 0.1667, 1.0, 0.0665], ["C", 0.3333, 0.3333, 0.0665], ["C", 0.5, 0.6667, 0.0665], ["C", 0.5, 0.1667, 0.0665], ["C", 0.6667, 0.5, 0.0665], ["C", 0.8333, 0.8333, 0.0665], ["C", 0.6667, 1.0, 0.0665], ["C", 0.8333, 0.3333, 0.0665], ["C", 0.0, 0.6667, 0.0665], ["C", 0.0, 0.1667, 0.0665], ["Si", 0.1667, 0.5, 0.1066], ["Si", 0.3333, 0.8333, 0.1066], ["Si", 0.1667, 1.0, 0.1066], ["Si", 0.3333, 0.3333, 0.1066], ["Si", 0.5, 0.6667, 0.1066], ["Si", 0.5, 0.1667, 0.1066], ["Si", 0.6667, 0.5, 0.1066], ["Si", 0.8333, 0.8333, 0.1066], ["Si", 0.6667, 1.0, 0.1066], ["Si", 0.8333, 0.3333, 0.1066], ["Si", 0.0, 0.6667, 0.1066], ["Si", 0.0, 0.1667, 0.1066], ["C", 0.1667, 0.6667, 0.12], ["C", 0.3333, 0.0, 0.12], ["C", 0.1667, 0.1667, 0.12], ["C", 0.3333, 0.5, 0.12], ["C", 0.5, 0.8333, 0.12], ["C", 0.5, 0.3333, 0.12], ["C", 0.6667, 0.6667, 0.12], ["C", 0.8333, 0.0, 0.12], ["C", 0.6667, 0.1667, 0.12], ["C", 0.8333, 0.5, 0.12], ["C", 0.0, 0.8333, 0.12], ["C", 0.0, 0.3333, 0.12], ["Si", 0.1667, 0.6667, 0.1599], ["Si", 0.3333, 0.0, 0.1599], ["Si", 0.1667, 0.1667, 0.1599], ["Si", 0.3333, 0.5, 0.1599], ["Si", 0.5, 0.8333, 0.1599], ["Si", 0.5, 0.3333, 0.1599], ["Si", 0.6667, 0.6667, 0.1599], ["Si", 0.8333, 0.0, 0.1599], ["Si", 0.6667, 0.1667, 0.1599], ["Si", 0.8333, 0.5, 0.1599], ["Si", 0.0, 0.8333, 0.1599], ["Si", 0.0, 0.3333, 0.1599], ["C", 1.0, 0.5, 0.1732], ["C", 0.1667, 0.8333, 0.1732], ["C", 0.0, 0.0, 0.1732], ["C", 0.1667, 0.3333, 0.1732], ["C", 0.3333, 0.6667, 0.1732], ["C", 0.3333, 0.1667, 0.1732], ["C", 0.5, 0.5, 0.1732], ["C", 0.6667, 0.8333, 0.1732], ["C", 0.5, 1.0, 0.1732], ["C", 0.6667, 0.3333, 0.1732], ["C", 0.8333, 0.6667, 0.1732], ["C", 0.8333, 0.1667, 0.1732], ["Si", 1.0, 0.5, 0.2132], ["Si", 0.1667, 0.8333, 0.2132], ["Si", 0.0, 0.0, 0.2132], ["Si", 0.1667, 0.3333, 0.2132], ["Si", 0.3333, 0.6667, 0.2132], ["Si", 0.3333, 0.1667, 0.2132], ["Si", 0.5, 0.5, 0.2132], ["Si", 0.6667, 0.8333, 0.2132], ["Si", 0.5, 1.0, 0.2132], ["Si", 0.6667, 0.3333, 0.2132], ["Si", 0.8333, 0.6667, 0.2132], ["Si", 0.8333, 0.1667, 0.2132], ["C", 0.1667, 0.6667, 0.2266], ["C", 0.3333, 0.0, 0.2266], ["C", 0.1667, 0.1667, 0.2266], ["C", 0.3333, 0.5, 0.2266], ["C", 0.5, 0.8333, 0.2266], ["C", 0.5, 0.3333, 0.2266], ["C", 0.6667, 0.6667, 0.2266], ["C", 0.8333, 0.0, 0.2266], ["C", 0.6667, 0.1667, 0.2266], ["C", 0.8333, 0.5, 0.2266], ["C", 0.0, 0.8333, 0.2266], ["C", 0.0, 0.3333, 0.2266], ["H", 0.1667, 0.6667, 0.2493], ["H", 0.3333, 0.0, 0.2493], ["H", 0.1667, 0.1667, 0.2493], ["H", 0.3333, 0.5, 0.2493], ["H", 0.5, 0.8333, 0.2493], ["H", 0.5, 0.3333, 0.2493], ["H", 0.6667, 0.6667, 0.2493], ["H", 0.8333, 0.0, 0.2493], ["H", 0.6667, 0.1667, 0.2493], ["H", 0.8333, 0.5, 0.2493], ["H", 0.0, 0.8333, 0.2493], ["H", 0.0, 0.3333, 0.2493], ["Y", 0.1214, 0.9339, 0.7087], ["O", 0.3256, 0.6725, 0.9651], ["O", 0.9097, 0.1382, 0.6648], ["Y", 0.9652, 0.6569, 0.645], ["O", 0.9783, 0.3021, 0.9179], ["O", 0.843, 0.6841, 0.6126], ["O", 0.093, 0.8526, 0.8635], ["O", 0.176, 0.8508, 0.9675], ["O", 0.0566, 0.3206, 0.7292], ["O", 0.8644, 0.8146, 0.9098], ["Y", 0.3198, 0.0181, 0.8796], ["Y", 0.341, 0.9615, 0.6423], ["O", 0.1582, 0.8238, 0.6148], ["O", 0.5714, 0.1998, 0.7775], ["Y", 0.6478, 0.8055, 0.8136], ["O", 0.2781, 0.893, 0.8048], ["Mg", 0.7107, 0.3204, 0.6943], ["Y", 0.1412, 0.1581, 0.6456], ["O", 0.5183, 0.0027, 0.6145], ["O", 0.876, 0.0604, 0.7592], ["O", 0.4239, 0.618, 0.8064], ["O", 0.1953, 0.5208, 0.6834], ["Y", 0.0634, 0.5312, 0.7177], ["O", 0.0247, 0.5948, 0.9135], ["Y", 0.6821, 0.9868, 0.6437], ["Y", 0.4737, 0.2606, 0.7446], ["O", 0.8828, 0.8464, 0.8185], ["O", 0.8278, 0.5493, 0.8645], ["O", 0.6298, 0.8029, 0.8601], ["Y", 0.6694, 0.6646, 0.9353], ["O", 0.5259, 0.1786, 0.673], ["O", 0.6251, 0.46, 0.9156], ["Y", 0.378, 0.385, 0.8148], ["O", 0.3737, 0.2153, 0.8987], ["O", 0.664, 0.3317, 0.9662], ["Y", 0.2671, 0.3798, 0.7042], ["O", 0.5463, 0.1084, 0.8628], ["O", 0.6811, 0.9905, 0.9102], ["Y", 0.1013, 0.2402, 0.7702], ["O", 0.494, 0.4874, 0.8539], ["Mg", 0.3457, 0.0142, 0.9507], ["O", 0.349, 0.361, 0.7625], ["Y", 0.5901, 0.3757, 0.8741], ["O", 0.6621, 0.8356, 0.9635], ["Y", 0.1694, 0.5081, 0.933], ["Y", 0.4901, 0.079, 0.8166], ["Y", 0.9039, 0.0979, 0.7094], ["O", 0.322, 0.9051, 0.9164], ["O", 0.3319, 0.1613, 0.6186], ["Y", 0.8461, 0.7579, 0.8641], ["O", 0.3413, 0.176, 0.9661], ["O", 0.6414, 0.4218, 0.7195], ["Mg", 0.692, 0.6898, 0.6335], ["O", 0.8411, 0.6692, 0.9642], ["O", 0.1632, 0.3522, 0.8106], ["Y", 0.5307, 0.3545, 0.645], ["O", 0.3493, 0.0283, 0.7277], ["O", 0.4881, 0.869, 0.7522], ["O", 0.6721, 0.838, 0.6128], ["O", 0.1319, 0.8501, 0.6697], ["Y", 0.9773, 0.3493, 0.6443], ["Mg", 0.6419, 0.9905, 0.8707], ["Y", 0.0233, 0.7767, 0.9336], ["O", 0.5179, 0.5215, 0.6162], ["Y", 0.3873, 0.3435, 0.9356], ["O", 0.67, 0.7304, 0.7702], ["O", 0.9984, 0.5143, 0.6151], ["O", 0.8274, 0.1746, 0.6148], ["O", 0.23, 0.6144, 0.8592], ["O", 0.7039, 0.1408, 0.716], ["Mg", 0.0537, 0.6271, 0.872], ["O", 0.0053, 0.5015, 0.9658], ["Mg", 0.4295, 0.6245, 0.871], ["O", 0.1158, 0.0392, 0.7761], ["Mg", 0.4985, 0.0211, 0.7009], ["O", 0.466, 0.5832, 0.7134], ["O", 0.5125, 0.5103, 0.9666], ["Y", 0.674, 0.0685, 0.7619], ["O", 0.6743, 0.3406, 0.6151], ["Y", 0.8868, 0.0788, 0.9335], ["O", 0.8264, 0.1812, 0.9655], ["O", 0.7283, 0.566, 0.6627], ["Mg", 0.2286, 0.5582, 0.8202], ["Y", 0.1307, 0.9666, 0.8187], ["O", 0.5014, 0.9992, 0.9667], ["O", 0.1463, 0.3275, 0.6175], ["Y", 0.8954, 0.8585, 0.7628], ["Y", 0.487, 0.844, 0.9347], ["O", 0.1931, 0.349, 0.9625], ["O", 0.8789, 0.8688, 0.7165], ["O", 0.0558, 0.748, 0.7381], ["O", 0.3392, 0.1642, 0.8316], ["Y", 0.3996, 0.6491, 0.6583], ["O", 0.9091, 0.4506, 0.6793], ["O", 0.0028, 0.0017, 0.6158], ["O", 0.42, 0.6086, 0.9141], ["O", 0.6399, 0.7697, 0.6666], ["Y", 0.269, 0.8354, 0.76], ["Y", 0.6866, 0.649, 0.701], ["O", 0.3361, 0.676, 0.6169], ["O", 0.2185, 0.6096, 0.7547], ["O", 0.6455, 0.005, 0.8096], ["O", 0.3426, 0.3685, 0.6636], ["Y", 0.4417, 0.6393, 0.7565], ["Y", 0.8287, 0.3745, 0.9364], ["O", 0.1308, 0.138, 0.6971], ["O", 0.9975, 0.9983, 0.9631], ["O", 0.4537, 0.8802, 0.6699]]}, "structure_after_r2scan": {"lattice_angstrom": [[9.228, 5.328, 0.0], [-9.228, 5.328, 0.0], [0.0, 0.0, 47.229]], "sites_fractional": [["Si", 0.9989, 0.5008, 0.5797], ["Si", 0.1619, 0.8275, 0.5793], ["Si", 0.9967, 0.9955, 0.5805], ["Si", 0.1623, 0.3292, 0.5821], ["Si", 0.3314, 0.6664, 0.5813], ["Si", 0.3315, 0.1621, 0.5818], ["Si", 0.4992, 0.5008, 0.5815], ["Si", 0.6656, 0.8315, 0.5784], ["Si", 0.5041, 0.9989, 0.5793], ["Si", 0.6685, 0.3328, 0.5805], ["Si", 0.8337, 0.6672, 0.5777], ["Si", 0.8291, 0.164, 0.5798], ["C", 0.1659, 0.6642, 0.5665], ["C", 0.333, 0.9974, 0.568], ["C", 0.1662, 0.1649, 0.5683], ["C", 0.3305, 0.4974, 0.5687], ["C", 0.4983, 0.8305, 0.5664], ["C", 0.4979, 0.3316, 0.5686], ["C", 0.6643, 0.6641, 0.5662], ["C", 0.8326, 0.9993, 0.5666], ["C", 0.6661, 0.1666, 0.5661], ["C", 0.833, 0.4993, 0.5663], ["C", 0.9999, 0.8332, 0.5657], ["C", 0.9985, 0.3321, 0.5678], ["Si", 0.1666, 0.666, 0.5269], ["Si", 0.3333, 0.9998, 0.5273], ["Si", 0.167, 0.1667, 0.5276], ["Si", 0.3326, 0.4992, 0.5278], ["Si", 0.4993, 0.8326, 0.5268], ["Si", 0.4991, 0.3329, 0.5277], ["Si", 0.6657, 0.6658, 0.5266], ["Si", 0.8334, 0.0001, 0.5269], ["Si", 0.6666, 0.1667, 0.5267], ["Si", 0.8333, 0.4996, 0.5267], ["Si", 0.0002, 0.8337, 0.5265], ["Si", 0.9999, 0.3332, 0.5273], ["C", 0.1667, 0.5, 0.5137], ["C", 0.3333, 0.8333, 0.5137], ["C", 0.1667, 1.0, 0.5137], ["C", 0.3333, 0.3333, 0.5137], ["C", 0.5, 0.6667, 0.5137], ["C", 0.5, 0.1667, 0.5137], ["C", 0.6667, 0.5, 0.5137], ["C", 0.8333, 0.8333, 0.5137], ["C", 0.6667, 1.0, 0.5137], ["C", 0.8333, 0.3333, 0.5137], ["C", 0.0, 0.6667, 0.5137], ["C", 0.0, 0.1667, 0.5137], ["Si", 0.1667, 0.5, 0.4736], ["Si", 0.3333, 0.8333, 0.4736], ["Si", 0.1667, 1.0, 0.4736], ["Si", 0.3333, 0.3333, 0.4736], ["Si", 0.5, 0.6667, 0.4736], ["Si", 0.5, 0.1667, 0.4736], ["Si", 0.6667, 0.5, 0.4736], ["Si", 0.8333, 0.8333, 0.4736], ["Si", 0.6667, 1.0, 0.4736], ["Si", 0.8333, 0.3333, 0.4736], ["Si", 0.0, 0.6667, 0.4736], ["Si", 0.0, 0.1667, 0.4736], ["C", 0.1667, 0.6667, 0.4603], ["C", 0.3333, 0.0, 0.4603], ["C", 0.1667, 0.1667, 0.4603], ["C", 0.3333, 0.5, 0.4603], ["C", 0.5, 0.8333, 0.4603], ["C", 0.5, 0.3333, 0.4603], ["C", 0.6667, 0.6667, 0.4603], ["C", 0.8333, 0.0, 0.4603], ["C", 0.6667, 0.1667, 0.4603], ["C", 0.8333, 0.5, 0.4603], ["C", 0.0, 0.8333, 0.4603], ["C", 0.0, 0.3333, 0.4603], ["Si", 0.1667, 0.6667, 0.4203], ["Si", 0.3333, 0.0, 0.4203], ["Si", 0.1667, 0.1667, 0.4203], ["Si", 0.3333, 0.5, 0.4203], ["Si", 0.5, 0.8333, 0.4203], ["Si", 0.5, 0.3333, 0.4203], ["Si", 0.6667, 0.6667, 0.4203], ["Si", 0.8333, 0.0, 0.4203], ["Si", 0.6667, 0.1667, 0.4203], ["Si", 0.8333, 0.5, 0.4203], ["Si", 0.0, 0.8333, 0.4203], ["Si", 0.0, 0.3333, 0.4203], ["C", 1.0, 0.5, 0.4071], ["C", 0.1667, 0.8333, 0.4071], ["C", 0.0, 0.0, 0.4071], ["C", 0.1667, 0.3333, 0.4071], ["C", 0.3333, 0.6667, 0.4071], ["C", 0.3333, 0.1667, 0.4071], ["C", 0.5, 0.5, 0.4071], ["C", 0.6667, 0.8333, 0.4071], ["C", 0.5, 1.0, 0.4071], ["C", 0.6667, 0.3333, 0.4071], ["C", 0.8333, 0.6667, 0.4071], ["C", 0.8333, 0.1667, 0.4071], ["Si", 1.0, 0.5, 0.367], ["Si", 0.1667, 0.8333, 0.367], ["Si", 0.0, 0.0, 0.367], ["Si", 0.1667, 0.3333, 0.367], ["Si", 0.3333, 0.6667, 0.367], ["Si", 0.3333, 0.1667, 0.367], ["Si", 0.5, 0.5, 0.367], ["Si", 0.6667, 0.8333, 0.367], ["Si", 0.5, 1.0, 0.367], ["Si", 0.6667, 0.3333, 0.367], ["Si", 0.8333, 0.6667, 0.367], ["Si", 0.8333, 0.1667, 0.367], ["C", 0.1667, 0.6667, 0.3536], ["C", 0.3333, 0.0, 0.3536], ["C", 0.1667, 0.1667, 0.3536], ["C", 0.3333, 0.5, 0.3536], ["C", 0.5, 0.8333, 0.3536], ["C", 0.5, 0.3333, 0.3536], ["C", 0.6667, 0.6667, 0.3536], ["C", 0.8333, 0.0, 0.3536], ["C", 0.6667, 0.1667, 0.3536], ["C", 0.8333, 0.5, 0.3536], ["C", 0.0, 0.8333, 0.3536], ["C", 0.0, 0.3333, 0.3536], ["H", 0.1667, 0.6667, 0.331], ["H", 0.3333, 0.0, 0.331], ["H", 0.1667, 0.1667, 0.331], ["H", 0.3333, 0.5, 0.331], ["H", 0.5, 0.8333, 0.331], ["H", 0.5, 0.3333, 0.331], ["H", 0.6667, 0.6667, 0.331], ["H", 0.8333, 0.0, 0.331], ["H", 0.6667, 0.1667, 0.331], ["H", 0.8333, 0.5, 0.331], ["H", 0.0, 0.8333, 0.331], ["H", 0.0, 0.3333, 0.331], ["Si", 0.0006, 0.5017, 0.0003], ["Si", 0.1687, 0.8382, 0.0014], ["Si", 0.0006, 0.0004, 0.9987], ["Si", 0.1716, 0.3345, 0.9984], ["Si", 0.3301, 0.6656, 0.0002], ["Si", 0.3346, 0.1694, 0.0012], ["Si", 0.5022, 0.5029, 0.0011], ["Si", 0.6663, 0.8349, 0.9995], ["Si", 0.5004, 0.0015, 0.0001], ["Si", 0.6651, 0.3335, 0.9995], ["Si", 0.8363, 0.667, 0.0003], ["Si", 0.8312, 0.1683, 0.0002], ["C", 0.1659, 0.6684, 0.0135], ["C", 0.3358, 0.0032, 0.014], ["C", 0.1663, 0.1672, 0.0128], ["C", 0.334, 0.5011, 0.0133], ["C", 0.4992, 0.8332, 0.0127], ["C", 0.501, 0.3358, 0.0137], ["C", 0.6698, 0.6699, 0.013], ["C", 0.8333, 0.0014, 0.0125], ["C", 0.6657, 0.1676, 0.0134], ["C", 0.8334, 0.4997, 0.0132], ["C", 0.0001, 0.8348, 0.0134], ["C", 0.0028, 0.3346, 0.0121], ["Si", 0.1663, 0.6667, 0.0534], ["Si", 0.334, 0.0007, 0.0536], ["Si", 0.1662, 0.1668, 0.053], ["Si", 0.333, 0.4998, 0.0532], ["Si", 0.4999, 0.8332, 0.0531], ["Si", 0.5003, 0.3336, 0.0534], ["Si", 0.6675, 0.6675, 0.0532], ["Si", 0.8332, 0.0, 0.0529], ["Si", 0.6662, 0.1667, 0.0532], ["Si", 0.8332, 0.4998, 0.0532], ["Si", 0.9997, 0.8336, 0.0533], ["Si", 0.0009, 0.3335, 0.0528], ["C", 0.1667, 0.5, 0.0665], ["C", 0.3333, 0.8333, 0.0665], ["C", 0.1667, 1.0, 0.0665], ["C", 0.3333, 0.3333, 0.0665], ["C", 0.5, 0.6667, 0.0665], ["C", 0.5, 0.1667, 0.0665], ["C", 0.6667, 0.5, 0.0665], ["C", 0.8333, 0.8333, 0.0665], ["C", 0.6667, 1.0, 0.0665], ["C", 0.8333, 0.3333, 0.0665], ["C", 0.0, 0.6667, 0.0665], ["C", 0.0, 0.1667, 0.0665], ["Si", 0.1667, 0.5, 0.1066], ["Si", 0.3333, 0.8333, 0.1066], ["Si", 0.1667, 1.0, 0.1066], ["Si", 0.3333, 0.3333, 0.1066], ["Si", 0.5, 0.6667, 0.1066], ["Si", 0.5, 0.1667, 0.1066], ["Si", 0.6667, 0.5, 0.1066], ["Si", 0.8333, 0.8333, 0.1066], ["Si", 0.6667, 1.0, 0.1066], ["Si", 0.8333, 0.3333, 0.1066], ["Si", 0.0, 0.6667, 0.1066], ["Si", 0.0, 0.1667, 0.1066], ["C", 0.1667, 0.6667, 0.12], ["C", 0.3333, 0.0, 0.12], ["C", 0.1667, 0.1667, 0.12], ["C", 0.3333, 0.5, 0.12], ["C", 0.5, 0.8333, 0.12], ["C", 0.5, 0.3333, 0.12], ["C", 0.6667, 0.6667, 0.12], ["C", 0.8333, 0.0, 0.12], ["C", 0.6667, 0.1667, 0.12], ["C", 0.8333, 0.5, 0.12], ["C", 0.0, 0.8333, 0.12], ["C", 0.0, 0.3333, 0.12], ["Si", 0.1667, 0.6667, 0.1599], ["Si", 0.3333, 0.0, 0.1599], ["Si", 0.1667, 0.1667, 0.1599], ["Si", 0.3333, 0.5, 0.1599], ["Si", 0.5, 0.8333, 0.1599], ["Si", 0.5, 0.3333, 0.1599], ["Si", 0.6667, 0.6667, 0.1599], ["Si", 0.8333, 0.0, 0.1599], ["Si", 0.6667, 0.1667, 0.1599], ["Si", 0.8333, 0.5, 0.1599], ["Si", 0.0, 0.8333, 0.1599], ["Si", 0.0, 0.3333, 0.1599], ["C", 1.0, 0.5, 0.1732], ["C", 0.1667, 0.8333, 0.1732], ["C", 0.0, 0.0, 0.1732], ["C", 0.1667, 0.3333, 0.1732], ["C", 0.3333, 0.6667, 0.1732], ["C", 0.3333, 0.1667, 0.1732], ["C", 0.5, 0.5, 0.1732], ["C", 0.6667, 0.8333, 0.1732], ["C", 0.5, 1.0, 0.1732], ["C", 0.6667, 0.3333, 0.1732], ["C", 0.8333, 0.6667, 0.1732], ["C", 0.8333, 0.1667, 0.1732], ["Si", 1.0, 0.5, 0.2132], ["Si", 0.1667, 0.8333, 0.2132], ["Si", 0.0, 0.0, 0.2132], ["Si", 0.1667, 0.3333, 0.2132], ["Si", 0.3333, 0.6667, 0.2132], ["Si", 0.3333, 0.1667, 0.2132], ["Si", 0.5, 0.5, 0.2132], ["Si", 0.6667, 0.8333, 0.2132], ["Si", 0.5, 1.0, 0.2132], ["Si", 0.6667, 0.3333, 0.2132], ["Si", 0.8333, 0.6667, 0.2132], ["Si", 0.8333, 0.1667, 0.2132], ["C", 0.1667, 0.6667, 0.2266], ["C", 0.3333, 0.0, 0.2266], ["C", 0.1667, 0.1667, 0.2266], ["C", 0.3333, 0.5, 0.2266], ["C", 0.5, 0.8333, 0.2266], ["C", 0.5, 0.3333, 0.2266], ["C", 0.6667, 0.6667, 0.2266], ["C", 0.8333, 0.0, 0.2266], ["C", 0.6667, 0.1667, 0.2266], ["C", 0.8333, 0.5, 0.2266], ["C", 0.0, 0.8333, 0.2266], ["C", 0.0, 0.3333, 0.2266], ["H", 0.1667, 0.6667, 0.2493], ["H", 0.3333, 0.0, 0.2493], ["H", 0.1667, 0.1667, 0.2493], ["H", 0.3333, 0.5, 0.2493], ["H", 0.5, 0.8333, 0.2493], ["H", 0.5, 0.3333, 0.2493], ["H", 0.6667, 0.6667, 0.2493], ["H", 0.8333, 0.0, 0.2493], ["H", 0.6667, 0.1667, 0.2493], ["H", 0.8333, 0.5, 0.2493], ["H", 0.0, 0.8333, 0.2493], ["H", 0.0, 0.3333, 0.2493], ["Y", 0.1131, 0.9092, 0.7084], ["O", 0.318, 0.6593, 0.9655], ["O", 0.9059, 0.1191, 0.6643], ["Y", 0.9645, 0.6531, 0.6427], ["O", 0.9759, 0.274, 0.9181], ["O", 0.8374, 0.6758, 0.6121], ["O", 0.0786, 0.8124, 0.8614], ["O", 0.1771, 0.8543, 0.967], ["O", 0.0469, 0.2976, 0.728], ["O", 0.8773, 0.7944, 0.9102], ["Y", 0.3028, 0.9827, 0.8795], ["Y", 0.337, 0.9465, 0.641], ["O", 0.1514, 0.814, 0.6137], ["O", 0.5532, 0.1548, 0.7771], ["Y", 0.6281, 0.7589, 0.8147], ["O", 0.2579, 0.8586, 0.8023], ["Mg", 0.6915, 0.2801, 0.694], ["Y", 0.1341, 0.1332, 0.645], ["O", 0.5173, 0.9968, 0.6139], ["O", 0.8609, 0.0374, 0.7581], ["O", 0.415, 0.5682, 0.807], ["O", 0.1846, 0.4956, 0.6807], ["Y", 0.0394, 0.4926, 0.7132], ["O", 0.0108, 0.5565, 0.9106], ["Y", 0.6721, 0.9727, 0.6435], ["Y", 0.4601, 0.2265, 0.7448], ["O", 0.8655, 0.8112, 0.8183], ["O", 0.7978, 0.5109, 0.8633], ["O", 0.6148, 0.7565, 0.8609], ["Y", 0.6798, 0.6669, 0.9374], ["O", 0.5133, 0.1493, 0.6712], ["O", 0.5972, 0.4687, 0.913], ["Y", 0.3467, 0.3369, 0.8164], ["O", 0.3807, 0.1727, 0.9055], ["O", 0.6671, 0.3331, 0.9651], ["Y", 0.2567, 0.3553, 0.7024], ["O", 0.5142, 0.034, 0.8621], ["O", 0.6704, 0.9486, 0.9112], ["Y", 0.0896, 0.2145, 0.7688], ["O", 0.4442, 0.43, 0.8566], ["Mg", 0.3414, 0.019, 0.9465], ["O", 0.3362, 0.3252, 0.7638], ["Y", 0.5682, 0.3521, 0.8765], ["O", 0.6612, 0.8335, 0.964], ["Y", 0.1645, 0.4901, 0.9331], ["Y", 0.4688, 0.0315, 0.8163], ["Y", 0.8938, 0.0717, 0.7082], ["O", 0.2927, 0.8651, 0.9165], ["O", 0.3292, 0.1515, 0.618], ["Y", 0.8342, 0.7254, 0.8658], ["O", 0.3404, 0.1738, 0.9664], ["O", 0.627, 0.3854, 0.7193], ["Mg", 0.6877, 0.6783, 0.6338], ["O", 0.842, 0.6657, 0.965], ["O", 0.1389, 0.3096, 0.8098], ["Y", 0.5279, 0.3382, 0.6441], ["O", 0.3379, 0.9993, 0.7271], ["O", 0.4623, 0.8219, 0.7463], ["O", 0.6655, 0.8263, 0.613], ["O", 0.1222, 0.8607, 0.6665], ["Y", 0.9711, 0.3313, 0.6426], ["Mg", 0.6201, 0.9353, 0.8728], ["Y", 0.0263, 0.7379, 0.9346], ["O", 0.5095, 0.5129, 0.6168], ["Y", 0.3816, 0.34, 0.9366], ["O", 0.6518, 0.7067, 0.7699], ["O", 0.9965, 0.5055, 0.615], ["O", 0.8198, 0.1602, 0.6145], ["O", 0.211, 0.5818, 0.8524], ["O", 0.6865, 0.1015, 0.7145], ["Mg", 0.0445, 0.5936, 0.8693], ["O", 0.0015, 0.5039, 0.9649], ["Mg", 0.394, 0.582, 0.8699], ["O", 0.0981, 0.0083, 0.7758], ["Mg", 0.4798, 0.9821, 0.7001], ["O", 0.4534, 0.5445, 0.7152], ["O", 0.5104, 0.5082, 0.9664], ["Y", 0.646, 0.0193, 0.7601], ["O", 0.6748, 0.3355, 0.6146], ["Y", 0.8781, 0.0549, 0.9351], ["O", 0.8232, 0.1722, 0.9655], ["O", 0.7257, 0.5522, 0.6624], ["Mg", 0.211, 0.5282, 0.8121], ["Y", 0.1126, 0.9269, 0.8182], ["O", 0.4918, 0.9954, 0.9651], ["O", 0.1449, 0.3154, 0.6175], ["Y", 0.8747, 0.8425, 0.764], ["Y", 0.4699, 0.8243, 0.9363], ["O", 0.1918, 0.3425, 0.9632], ["O", 0.8722, 0.839, 0.7175], ["O", 0.0679, 0.7007, 0.7297], ["O", 0.3185, 0.1169, 0.8339], ["Y", 0.3901, 0.6198, 0.6542], ["O", 0.8884, 0.4102, 0.679], ["O", 0.9951, 0.9903, 0.6148], ["O", 0.3816, 0.5858, 0.9125], ["O", 0.6279, 0.7465, 0.6676], ["Y", 0.2535, 0.7911, 0.7585], ["Y", 0.6746, 0.6229, 0.7009], ["O", 0.3295, 0.6723, 0.6158], ["O", 0.2039, 0.5687, 0.7678], ["O", 0.6098, 0.9455, 0.8058], ["O", 0.3375, 0.3467, 0.6629], ["Y", 0.4245, 0.5961, 0.758], ["Y", 0.8288, 0.3465, 0.9372], ["O", 0.1218, 0.1141, 0.6985], ["O", 0.996, 0.9974, 0.9643], ["O", 0.4376, 0.8513, 0.6679]]}, "definitions": "The barrier for holes is the channel's valence edge less the insulator's, and that for electrons is the insulator's conduction edge less the channel's. By our own rule, the glass's valence edge passes over one filled level for every 20 anions, which in oxides usually puts it 0.2 to 0.7 eV under the highest, and with nitrogen can put it further. Its conduction edge passes over up to as many empty levels that are spread over fewer than ten atoms.", "notes_on_the_results": {"known_limit": "Against 12 measured cases on GaN and SiC, ten of this method's conduction edges were within about 0.8 eV, as often high as low. MgO's was about 3 eV too low, and that of an oxide of Al and Ti 1.5 eV too high. So a change in the barrier for electrons between insulators was no better than predicting none. "}, "run_times": ["r²SCAN and HSE06 on the channel's crystal (8 atoms): 8 s on 16 vCPUs (Intel Xeon).", "melt, quench and vibrations of the glass with PET-MAD, 6 runs (108 atoms): 1,664 to 1,764 s each on 4 vCPUs (AMD EPYC).", "r²SCAN relaxation of the glass in the DFT code, 6 runs (108 atoms): 193 to 602 s each on 16 vCPUs (AMD EPYC, Intel Xeon).", "levels of the glass in the DFT code, once with HSE06 and twice with dielectric-dependent PBE0, 6 runs (108 atoms): 225 to 496 s each on 16 vCPUs (AMD EPYC, Intel Xeon).", "melt and quench of the insulator on the channel with PET-MAD, 10 runs (276 atoms): 1,029 to 1,886 s each on 16 vCPUs (AMD EPYC).", "r²SCAN relaxation of the stack in the DFT code, 10 runs (372 atoms): 174 to 323 s each on 16 vCPUs (AMD EPYC)."]}